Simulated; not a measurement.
{"formula": "Sr2Ir3InGa4", "space_group": "P-4m2", "property": "plasma frequency and Fermi velocity", "method": {"name": "r²SCAN", "program": "The DFT code and BoltzTraP2 26.3.1", "known_error": "In our tests on 28 metals, its plasma frequencies missed the measured ones by 13% in the median and were mostly too high, most of all in the magnets Fe and FeSn, at 1.7 and 2.6 times the measured."}, "notes": ["BoltzTraP2 interpolated the bands from 1672 irreducible k-points. The sums over the Fermi surface are at 300 K, without spin–orbit coupling. The plasma frequency is Drude's, unscreened. All electrons are taken to have one mean free path λ, which isn't calculated. Correlations that make electrons heavier are left out."], "values": {"plasma_frequency_eV": 3.83, "rms_fermi_velocity_1e5_m_per_s": 4.76, "resistivity_times_mean_free_path_1e-16_ohm_m2": 16.9, "lowest_plasma_frequency_eV": 2.24, "highest_plasma_frequency_eV": 4.42, "resistivity_times_mean_free_path_along_best_axis_1e-16_ohm_m2": 12.7, "resistivity_times_mean_free_path_along_worst_axis_1e-16_ohm_m2": 49.6}, "structure": {"cell": {"a": 4.273, "c": 10.942}, "sites": [["Sr", "2g", 0, 0.5, 0.2612], ["Ir", "1a", 0, 0, 0], ["Ir", "2g", 0, 0.5, 0.6232], ["In", "1b", 0.5, 0.5, 0], ["Ga", "1c", 0.5, 0.5, 0.5], ["Ga", "1d", 0, 0, 0.5], ["Ga", "2g", 0, 0.5, 0.8534]], "relaxed_in": "r²SCAN", "starting_structure": "a calculated one from the Alexandria database"}, "ground_state": {"method": "r²SCAN", "program": "dft", "energy_above_hull_meV_per_atom": 114, "magnetic_order": "none"}, "notes_on_the_results": {"notes": ["The plasma frequency is 4.42 eV in the ab plane and 2.24 along c, with a root mean square of 3.83. On their own k-mesh, these sums have 0.49 states per eV and atom at the Fermi level.", "The resistivity times λ is 12.7 × 10⁻¹⁶ Ω m² in the ab plane and 49.6 along c, with a harmonic mean of 16.9."]}, "run_times": {"this_property": ["r²SCAN single point with band energies (10 atoms, 256 k-points, bands at 50 k-points): 49 s on 4 vCPUs (Intel Xeon).", "r²SCAN single point with band energies, 9 runs (10 atoms, 256 k-points): from 9 s (bands at 105 k-points) to 53 s (bands at 836 k-points) on 16 vCPUs, summing to 4.2 min.", "BoltzTraP2, band interpolation and Boltzmann transport, 5 runs (10 atoms, 9 bands): from 4 s (50 irreducible k-points) to 24 s (1,672 irreducible k-points) on 4 vCPUs (AMD EPYC), summing to 43 s.", "Together these used 73 vCPU-minutes."]}}